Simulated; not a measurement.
{"formula": "Ti6O", "space_group": "P-31m", "property": "core-level binding energy in X-ray photoemission", "of": {"line": "O 1s"}, "method": {"name": "HSE06 without the valence electrons' spin–orbit coupling, with a core electron lifted to the Fermi level on one atom in a supercell of 42 atoms, and the valence electrons relaxed (ΔSCF)", "program": "dft", "known_error": "In our tests without moments, this calculation in HSE06 missed 25 measured lines of B to Ti by 0.45 eV on average, mostly on the low side."}, "notes": ["The energies are the calculation's own, with no measured line to set their scale. In the supercell, the DFT code's search for a lower state of the electrons was off. Satellites, vibrations and surfaces are left out.", "The remaining notes are on the crystal's structure and ground state.", "A real form can lie above another if it is made at high pressure or temperature. DFT can also misrank two forms, as r²SCAN puts rutile above anatase, and hcp Co above bcc."], "structure": {"cell": {"a": 5.105, "c": 4.724}, "sites": [["Ti", "6k", 0.3306, 0, 0.2603], ["O", "1a", 0, 0, 0]], "relaxed_in": "r²SCAN", "starting_structure": "a calculated one from the Materials Project"}, "values": {"binding_energy_from_the_fermi_level_eV": 531.32, "counted_from": "the Fermi level"}, "ground_state": {"method": "r²SCAN", "program": "dft", "energy_above_hull_meV_per_atom": 12, "magnetic_order": "none"}, "notes_on_the_results": {"notes": ["The same calculation in plain r²SCAN gives 531.81 eV. Part of that difference is the core's own, and alike in all of the element's crystals.", "The remaining notes are on the crystal's structure and ground state.", "The crystal lies 12 meV per atom above another structure of this formula, a measured one (COD 1529015) in space group P-31c."]}, "run_times": {"this_property": ["HSE06 single point (7 atoms, 288 k-points): 52 s on 16 vCPUs (AMD EPYC).", "HSE06 ΔSCF core-level binding energy from a ground state and a spin-polarised core-hole run (42 atoms, 48 k-points): 37 min on 32 vCPUs (Intel Xeon).", "r²SCAN single point (7 atoms, 288 k-points): 3 s on 4 vCPUs (AMD EPYC).", "r²SCAN ΔSCF core-level binding energy from a ground state and a spin-polarised core-hole run (42 atoms, 48 k-points): 34 s on 16 vCPUs (AMD EPYC).", "Together these used 20 vCPU-hours."]}}